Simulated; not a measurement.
{"subject": "InGaZnO₄ with Sn on 4% of the Zn sites (4.9×10²⁰ cm⁻³)", "series": ["Dopants on 4% of the Zn sites of InGaZnO₄ (4.9×10²⁰ cm⁻³)", "Sn on Zn in InGaZnO₄"], "host": {"name": "InGaZnO₄", "space_group": "R3m", "conventional_vectors_ang": {"a": [-1.655, 2.867, 0.0], "b": [3.311, 0.0, 0.0], "c": [0.0, 0.0, -25.765]}, "about": "Its lattice was relaxed beforehand in our DFT code, with r²SCAN. It's a crystal with its Ga and Zn in separate layers. Real IGZO has those mixed, and in transistors is mostly amorphous.", "conduction_edge_at": "Γ", "valence_edge_at": "0.33 of the way from Γ to Z"}, "cell": {"about": "One neutral dopant in a periodic cell with the undoped lattice, so the dopants form an ordered array, all of them substitutional, with no pairs, clusters or compensating defects. It doesn't show whether so much can be dissolved, or how much of it would be active in a real sample. In particular, one neutral dopant can't form a negative DX centre by taking another's electron.", "formula": "Zn24In25Ga25O100Sn", "nearest_dopants_apart_ang": 12.8, "vectors_ang": [[0.0, -9.557, -8.588], [8.277, -4.779, 8.588], [-8.277, -4.779, 8.588]]}, "structure": {"method": "r²SCAN in VASP 6.6.1 (our patched build), on a k-mesh of 3×3×3, through Γ, with our own optimiser. PBEsol first relaxed 6 starts with no symmetry in a cell of 63 atoms: the dopant on its site, with its neighbours moved out or in, with a bond broken in either of two ways, and shaken. r²SCAN then relaxed the lowest few there, each with the symmetry that it nearly had, and the best once more with no symmetry and a bond stretched. That search was repeated in a cell of 28 atoms, where free electrons cost more, and its best form, if new, was tried too. The lowest, and up to five others that might be lower at this concentration, were then relaxed in this cell. A form with less symmetry is taken only if it's lower by about 0.03 eV. In r²SCAN, a dopant whose valence differs from the replaced atom's began with a moment, and unless one is given lost it, or was lower without it. A hybrid's own relaxation, which wasn't run, might trap a carrier that this leaves free.", "known_error": "The search can miss a lower form for a dopant with two or more spare electrons. ", "site": "Zn site, beside 4 O", "point_group": "3m", "keeps_the_site's_symmetry": true, "dopant's_move_ang": 0.06, "bonds_ang": ["O 2.012", "O 2.012", "O 2.012", "O 2.014"], "the_replaced_atom's_bonds_ang": ["O 1.969", "O 1.993", "O 1.993", "O 1.993"], "atoms_near_the_dopant_ang": ["Sn 0.000 0.000 0.000", "O 0.000 1.955 0.475", "O -1.693 -0.977 0.475", "O 1.693 -0.977 0.475", "O 0.000 0.000 -2.014", "O 0.000 0.000 2.296", "Ga 0.000 1.954 2.557", "Ga -1.692 -0.977 2.557", "Ga 1.692 -0.977 2.557", "Zn 3.400 0.020 -0.085", "Zn -3.400 0.020 -0.085", "Zn -1.683 -2.955 -0.085", "Zn 1.683 -2.955 -0.085", "Zn 1.718 2.935 -0.085", "Zn -1.718 2.935 -0.085", "In 0.000 1.948 -3.145", "In -1.687 -0.974 -3.145", "In 1.687 -0.974 -3.145", "O 0.000 -3.817 0.503", "O -3.306 1.909 0.503", "O 3.306 1.909 0.503", "O 3.308 -0.004 -2.040", "O -3.308 -0.004 -2.040", "O -1.657 -2.863 -2.040", "O 1.657 -2.863 -2.040", "O 1.650 2.867 -2.040", "O -1.650 2.867 -2.040", "O -1.663 -2.860 2.436", "O 1.663 -2.860 2.436", "O -1.645 2.871 2.436", "O 1.645 2.871 2.436", "O -3.309 -0.010 2.436", "O 3.309 -0.010 2.436"]}, "lattice_strain": {"method": "r²SCAN in VASP 6.6.1 (our patched build): the doped cell's stress, less the undoped cell's and corrected for the plane waves' cutoff and the forces left on its atoms, over the host's stiffness. This is the strain that would free the cell, to first order, averaged over the dopant's orientations. It includes the free carriers' own effect. The bands below are at the undoped lattice, and the gap's further change is the undoped host's under this strain, in r²SCAN.", "known_error": "Against measured lattices, for 17 dopants in Si, Ge, diamond, GaAs, GaSb and two oxides, the median error in the strain over the dopants' density was 0.25 Å³, or 9%, with every sign right, which passed our check. In those oxides, Nb's in SrTiO₃ was 1% too large, and Sn's in In₂O₃ 37% too small. It has no layered host.", "mean_linear_strain_percent": 0.235, "by_axis_percent": {"across c": 0.193, "along c": 0.32}, "linear_strain_over_the_dopants'_density_ang3": 4.79, "gap's_further_change_eV": -0.029}, "bands": {"method": "Each method is a self-consistent run in VASP 6.6.1 (our patched build) on the structure above, with a Gaussian smearing of 0.08 eV and no spin–orbit coupling. Our own script unfolds its orbitals by projecting them on the host's Bloch states. A doped cell's band edge is where most of the weight of the host's edge state has gone, so the dopant's own states may lie in the gap beyond it. Where the dopant splits degenerate states, an edge or valley is the mean of those that fold onto one k-point of the cell. Changes are from the same cell with no dopant, and an edge's own shift is against the mean potential at the cores of the host's atoms beyond the dopant's neighbours. A share on an atom is that of the weight within all the atoms' spheres. Carriers count as free where over half of their orbital (or 35%, if that gives a whole number of them) lies on the host's few states nearest the edge, or nearly all on its nearest dozen, and the edge itself holds some. Two filled orbitals that share one such state evenly count as one. The plane waves reach 430 eV, with the PAW files Ga_d_GW, In_d_GW, O_GW, Sn_d and Zn_GW. The undoped host's Fermi surface for that many carriers comes from fine k-meshes of its primitive cell, in the same method, at 0 K, and gives the rigid bands' values. The unfolded band's shift and slope at one pair of k-points then give the values with the dopant, and those with the same carriers in a uniform background in its place. Those points lie away from the array's Bragg planes, on HSE06's surface for the nearest of 0.5, 1, 2 or 3 carriers in the cell. An ordered array also slows an orbital just by mixing in the host's states that it folds nearby, as a random alloy wouldn't. So the slope is divided by that which the same mixture of up to 14 of the nearest would have in the rigid bands. The Fermi level and the edges keep the array's repulsion between those states, except among nearly level ones, whose mean is taken. The optical mass is ne²/ε₀ωp², with ωp unscreened, so a measured plasma edge lies lower by about √ε∞. It has no enhancement by phonons. None of these functionals has the carriers' dynamical screening, which narrows a real doped crystal's gap, and only the hybrid has part of their exchange. The absorption edge is the lowest vertical transition that the carriers don't block, whether or not it's allowed, with no excitons or band tails. The band that holds no carriers is taken to shift as its edge does. The array folds host states near the conduction edge onto each other, and the dopant's self-consistent potential mixes them. The scattering potential is the root-mean-square matrix element between those that first become nearly level, about 0.80 eV from the edge and 0.50 Å⁻¹ apart, times the cell's volume. Where a second band is nearly level at the same wavevector, the mean includes the element with it too, which may be zero by symmetry. In the Born approximation the rate of scattering between them goes as its square. It isn't a mobility, and says nothing of scattering between other states. It's left out where the dopant mixes them strongly with further levels.", "known_error": "The masses missed our check against measured plasma energies: for 10 pairs of host and dopant, HSE06's median error was 32%, and the meta-GGAs' 19 to 34%. In HSE06, Mo in In₂O₃ got no mass, and counts as a miss. P in Ge was within 1%, Sn in In₂O₃ about 10% too light, C in GaAs 45% too heavy, and Nb in SrTiO₃ 65% too light. Two labs' masses for Al in ZnO themselves differ by a factor of 1.8. The rise of the absorption edge, or of the Fermi level over the valence edge, missed our check: for 10 donors in oxides and GaN, HSE06's was always above the measured one, by a median of 0.24 eV, or 82%, and the meta-GGAs' by 0.23 to 0.29 eV. It had the right order in 39 of the 41 pairs of one lab's samples that differ by over 0.05 eV. The gap's narrowing by carriers missed our check: for Si in β-Ga₂O₃ and Zn in GaAs, HSE06 gave only about 12% of that inferred from measurements, and the meta-GGAs about 5%. In our tests on F in ZnO and Al in Si, a cutoff of 620 eV with finer grids moved the meta-GGAs' change of gap, Fermi level and mass by at most 1%. For Al in 54 atoms of Si, a finer k-mesh moved HSE06's by 3%, 1% and under 1%. The array's shape matters. For 147 dopants in two shapes of cell, scaled to one concentration, r²SCAN's change of gap differed by a median of 0.012 eV (28% of it), and for one in ten by over 0.04 eV, or more than its own size. Between two shapes of cell, for 120 donors and acceptors in r²SCAN, the dopant's effect on the Fermi level differed by a median of 0.006 eV (2% of its depth), and for one in ten by over 0.04 eV (9%). Its effect on the mass differed by under 4% of the mass for nine in ten.", "r²SCAN, a meta-GGA": {"k_mesh": "3×3×3, through Γ", "spin": "It was run without spin.", "outcome": "Each dopant gives 2 free electrons to the host's conduction band, or 9.8×10²⁰ cm⁻³.", "undoped_gap_eV": 1.749, "gap_change_eV": -0.088, "conduction_edge": {"shift_eV": -0.116, "weight_kept_percent": 96, "on_the_dopant_percent": 2.3}, "valence_edge": {"shift_eV": -0.028, "weight_kept_percent": 88, "on_the_dopant_percent": 0.0}, "free_electrons": {"with_the_dopant": {"fermi_level_above_the_conduction_edge_eV": 1.081, "fermi_level_above_the_valence_edge_eV": 2.742, "absorption_edge's_rise_eV": 0.995, "optical_mass_in_electron_masses": 0.363, "unscreened_plasma_energy_eV": 1.93}, "undoped_in_a_uniform_background": {"gap_change_eV": -0.002, "fermi_level_above_the_conduction_edge_eV": 1.14, "absorption_edge's_rise_eV": 1.141, "optical_mass_in_electron_masses": 0.412, "unscreened_plasma_energy_eV": 1.81}, "undoped_with_rigid_bands": {"fermi_level_above_the_conduction_edge_eV": 1.135, "absorption_edge's_rise_eV": 1.137, "optical_mass_in_electron_masses": 0.414, "optical_mass_by_axis": {"across c": 0.411, "along c": 0.422}, "unscreened_plasma_energy_eV": 1.81, "states_at_the_fermi_level_per_eV_cm3": 1.7e+21}}, "band_at_the_fermi_surface": {"slope_over_the_undoped_band's": 1.14, "with_only_the_seven_nearest_put_down_to_the_array": 1.12, "with_the_array's_own_slowing": 0.86, "weight_kept_percent": 64, "on_the_dopant_percent": 7.3, "mostly_in_its_shell": "s", "on_the_replaced_atom_when_undoped_percent": 0.3}, "scattering_potential_for_electrons_eV_ang3": 230.0, "notes": ["The mass with the dopant is rough, and may change much with the cell, since the band keeps only 64% of its weight at the sampled k-points."]}, "TASK, a meta-GGA made for band gaps": {"k_mesh": "3×3×3, through Γ", "spin": "It was run without spin.", "outcome": "Each dopant gives 2 free electrons to the host's conduction band, or 9.8×10²⁰ cm⁻³.", "undoped_gap_eV": 2.669, "gap_change_eV": -0.125, "conduction_edge": {"shift_eV": -0.165, "weight_kept_percent": 95, "on_the_dopant_percent": 3.3}, "valence_edge": {"shift_eV": -0.04, "weight_kept_percent": 90, "on_the_dopant_percent": 0.0}, "free_electrons": {"undoped_in_a_uniform_background": {"gap_change_eV": -0.027, "fermi_level_above_the_conduction_edge_eV": 1.061, "absorption_edge's_rise_eV": 1.037, "optical_mass_in_electron_masses": 0.416, "unscreened_plasma_energy_eV": 1.8}, "undoped_with_rigid_bands": {"fermi_level_above_the_conduction_edge_eV": 1.051, "absorption_edge's_rise_eV": 1.053, "optical_mass_in_electron_masses": 0.423, "optical_mass_by_axis": {"across c": 0.415, "along c": 0.441}, "unscreened_plasma_energy_eV": 1.79, "states_at_the_fermi_level_per_eV_cm3": 1.7e+21}}, "scattering_potential_for_electrons_eV_ang3": 290.0, "notes": ["We couldn't follow the unfolded band at the sampled k-points, where the dopant mixes strongly with it or another band crosses it, so it's given no Fermi level or mass."]}, "LAK, a meta-GGA made for gaps and bonding": {"k_mesh": "3×3×3, through Γ", "spin": "It was run without spin.", "outcome": "Each dopant gives 2 free electrons to the host's conduction band, or 9.8×10²⁰ cm⁻³.", "undoped_gap_eV": 1.98, "gap_change_eV": -0.08, "conduction_edge": {"shift_eV": -0.108, "weight_kept_percent": 96, "on_the_dopant_percent": 2.6}, "valence_edge": {"shift_eV": -0.029, "weight_kept_percent": 89, "on_the_dopant_percent": 0.0}, "free_electrons": {"with_the_dopant": {"fermi_level_above_the_conduction_edge_eV": 1.05, "fermi_level_above_the_valence_edge_eV": 2.95, "absorption_edge's_rise_eV": 0.972, "optical_mass_in_electron_masses": 0.363, "unscreened_plasma_energy_eV": 1.93}, "undoped_in_a_uniform_background": {"gap_change_eV": 0.012, "fermi_level_above_the_conduction_edge_eV": 1.109, "absorption_edge's_rise_eV": 1.122, "optical_mass_in_electron_masses": 0.414, "unscreened_plasma_energy_eV": 1.81}, "undoped_with_rigid_bands": {"fermi_level_above_the_conduction_edge_eV": 1.107, "absorption_edge's_rise_eV": 1.108, "optical_mass_in_electron_masses": 0.416, "optical_mass_by_axis": {"across c": 0.411, "along c": 0.424}, "unscreened_plasma_energy_eV": 1.8, "states_at_the_fermi_level_per_eV_cm3": 1.7e+21}}, "band_at_the_fermi_surface": {"slope_over_the_undoped_band's": 1.15, "with_only_the_seven_nearest_put_down_to_the_array": 1.12, "with_the_array's_own_slowing": 0.85, "weight_kept_percent": 65, "on_the_dopant_percent": 7.8, "mostly_in_its_shell": "s", "on_the_replaced_atom_when_undoped_percent": 0.3}, "scattering_potential_for_electrons_eV_ang3": 230.0, "notes": ["The mass with the dopant is rough, and may change much with the cell, since the band keeps only 65% of its weight at the sampled k-points."]}, "no_result": {"HSE06": "It wasn't run in this cell."}, "agreement": "The methods agree on the number of free carriers. At the undoped lattice the gap narrows in r²SCAN, TASK and LAK. Against the rigid bands', the optical mass falls in r²SCAN and LAK."}, "run_times": ["PBEsol relaxation of a doped cell in VASP, 12 runs (28 to 63 atoms): 49 to 714 s each on 8 vCPUs (AMD EPYC, Intel Xeon).", "r²SCAN relaxation of a doped cell in VASP, 12 runs (28 to 175 atoms): 1,124 to 11,825 s each on 32 vCPUs (AMD EPYC, Intel Xeon).", "r²SCAN relaxation of a doped cell in VASP, 5 runs (28 atoms): 301 to 3,865 s each on 16 vCPUs (AMD EPYC, Intel Xeon).", "r²SCAN relaxation of a doped cell in VASP (28 atoms): 1,306 s on 8 vCPUs (Intel Xeon).", "r²SCAN bands of the doped cell in VASP (175 atoms): 5,644 s on 32 vCPUs (AMD EPYC).", "r²SCAN bands of the undoped cell in VASP (175 atoms): 3,316 s on 32 vCPUs (Intel Xeon).", "r²SCAN bands of the undoped cell with carriers in a uniform background in VASP (175 atoms): 5,846 s on 32 vCPUs (AMD EPYC).", "TASK bands of the doped cell in VASP (175 atoms): 11,783 s on 32 vCPUs (AMD EPYC).", "TASK bands of the undoped cell in VASP (175 atoms): 14,396 s on 32 vCPUs (AMD EPYC).", "TASK bands of the undoped cell with carriers in a uniform background in VASP (175 atoms): 10,469 s on 32 vCPUs (AMD EPYC).", "LAK bands of the doped cell in VASP (175 atoms): 5,583 s on 32 vCPUs (AMD EPYC).", "LAK bands of the undoped cell in VASP (175 atoms): 4,098 s on 32 vCPUs (AMD EPYC).", "LAK bands of the undoped cell with carriers in a uniform background in VASP (175 atoms): 6,181 s on 32 vCPUs (AMD EPYC).", "r²SCAN stress of the doped cell in VASP (175 atoms): 7,046 s on 32 vCPUs (AMD EPYC).", "r²SCAN stress of the undoped cell in VASP (175 atoms): 6,287 s on 32 vCPUs (AMD EPYC)."]}